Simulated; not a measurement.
{"formula": "SrAg2Zn", "space_group": "Pnma", "property": "plasma frequency and Fermi velocity", "method": {"name": "r²SCAN", "program": "The DFT code and BoltzTraP2 26.3.1", "known_error": "In our tests on 28 metals, its plasma frequencies missed the measured ones by 13% in the median and were mostly too high, most of all in the magnets Fe and FeSn, at 1.7 and 2.6 times the measured."}, "notes": ["BoltzTraP2 interpolated the bands from 1764 irreducible k-points. The sums over the Fermi surface are at 300 K, without spin–orbit coupling. The plasma frequency is Drude's, unscreened. All electrons are taken to have one mean free path λ, which isn't calculated. Correlations that make electrons heavier are left out."], "structure": {"cell": {"a": 8.189, "b": 7.379, "c": 5.92}, "sites": [["Sr", "4c", 0.0358, 0.25, 0.1302], ["Ag", "8d", 0.1706, 0.0593, 0.5947], ["Zn", "4c", 0.3758, 0.25, 0.8629]], "relaxed_in": "r²SCAN", "starting_structure": "a calculated one from the Alexandria database"}, "values": {"plasma_frequency_eV": 4.19, "rms_fermi_velocity_1e5_m_per_s": 5.75, "resistivity_times_mean_free_path_1e-16_ohm_m2": 17.2, "lowest_plasma_frequency_eV": 3.53, "highest_plasma_frequency_eV": 5.19, "resistivity_times_mean_free_path_along_best_axis_1e-16_ohm_m2": 11.5, "resistivity_times_mean_free_path_along_worst_axis_1e-16_ohm_m2": 23.1}, "ground_state": {"method": "r²SCAN", "program": "dft", "energy_above_hull_meV_per_atom": 30, "magnetic_order": "none"}, "notes_on_the_results": {"notes": ["The plasma frequency is 5.19 eV along b, 3.63 along a and 3.53 along c, with a root mean square of 4.19. On their own k-mesh, these sums have 0.45 states per eV and atom at the Fermi level.", "The resistivity times λ is 11.5 × 10⁻¹⁶ Ω m² along b, 22.6 along c and 23.1 along a, with a harmonic mean of 17.2."]}, "run_times": {"this_property": ["r²SCAN single point with band energies, 11 runs (16 atoms, 120 k-points): from 14 s (bands at 50 k-points) to 50 s (bands at 588 k-points) on 16 vCPUs, summing to 6.3 min.", "BoltzTraP2, band interpolation and Boltzmann transport, 5 runs (16 atoms, 8 bands): from 7 s (270 irreducible k-points) to 18 s (1,764 irreducible k-points) on 4 vCPUs (Intel Xeon), summing to 53 s.", "Together these used 1.8 vCPU-hours."]}}